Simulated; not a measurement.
{"material": "amorphous Hf₀.₇Al₀.₃O₁.₁₃N₀.₄₈ on monolayer MoTe₂", "family": "amorphous insulators on monolayer channels", "design": {"channel": "MoTe2", "host": "Hf", "guest": "Al", "share": 0.3, "nitrogen": 0.3}, "what": "one periodic stack of amorphous Hf₀.₇Al₀.₃O₁.₁₃N₀.₄₈ and monolayer MoTe₂, with two interfaces", "formula": "Al17Hf40Mo12H8N29O66Te24", "method": "A stack is periodic, with one perfect trigonal prismatic sheet of 12 formula units between the two faces of a film of the insulator. The film was melted and quenched alone by the learned potential PET-MAD, with every mass set to 25 u, and four hydrogens on each face, which extra anions balance (two H₂O in an oxide). Restraints kept it within 21 Å, the anions apart, and each hydrogen on an anion near its face. That potential, with D3's dispersion, laid the sheet on the film and set the stack's height. Then r²SCAN+rVV10 relaxed its atoms for up to about eight steps at Γ, and r²SCAN at one other k-point lined up the sheet and the film's middle by the potentials at their atoms. The insulator's edges are medians over 6 cells of the glass alone, which PET-MAD quenched and r²SCAN relaxed. They are from PBE0 with 1/ε∞ of exact exchange, in one snapshot of PET-MAD's zero-point and 300 K vibrations. The sheet is cut from the 2H crystal, as r²SCAN+rVV10 relaxes that. Its edges are the free sheet's in HSE06, each moved as spin–orbit coupling moves r²SCAN's. The code is our DFT code, but for the crystal, the spin–orbit shifts and the glass's ε∞, which are VASP's.", "check_against_measurements": {"summary": "This method failed its check, against 20 barriers for holes by photoemission on MoS₂ and WS₂ of one or more layers. A change of insulator was 1.31 eV off (root mean square), where 0.5 was allowed and predicting no change gives 1.28. The values were 1.0 eV off, and the worst, one each of TiO₂ and ZnO, 2.5 eV. Three changes of channel on silica were 0.95 eV off, against 0.57. Six conduction edges by internal photoemission were from 0.4 eV too low to 1.4 eV too high. These figures are from before hydrogen was tethered to the anions in the melt. The channel's gap, which the barrier for electrons subtracts, is unchecked, as are the density, the permittivity and the bonds.", "properties": {}}, "caveats": ["The barriers rest on the dipoles of the film's faces, which the potential and the assumed amount of hydrogen set, and the standard errors leave that out. The potential feels no long-range field, and nothing keeps a film unpolarised. So a stack's barriers are for the film's middle, between faces whose own can differ by 2 eV. An insulator that is grown on a sheet may meet it quite differently, and its screening of the sheet's gap isn't included.", "A stack has a gap if r²SCAN gives it over 0.3 eV at its one k-point. The others are averaged in, and the mean is unsound if they are the majority.", "By our own rule, a cell is partly crystallised if its cations' strongest Bragg peak is over half a perfect crystal's. Glassy ones have 0.15 to 0.4 of it, and some lie between.", "The hybrid's gaps of these glasses can miss those of real films by about 2 eV either way. Silica's is 9.9 eV against a measured 8.9 (Afanas'ev and Stesmans, 2000).", "The quick quench leaves defects in some films, such as molecules of water, or silicon with under four anions."], "this_stack": {"electron_barrier_ev": 1.31, "hole_barrier_ev": 1.892, "r2scan_gap_at_one_k_point_ev": 1.518}, "mean_of_all_stacks": {"electron_barrier_ev": 1.468, "hole_barrier_ev": 1.733, "percent_with_a_gap": 100.0}, "partly_crystallised": false, "strongest_bragg_peak_of_the_cations": 0.204, "closest_pair_across_without_hydrogen": {"atoms": "Te–O", "angstrom": 3.0}, "hydrogens_on_no_anion": 0, "oxygens_with_two_or_more_hydrogens": 0, "quench_ps": 14.4, "structure_from_learned_potential": {"lattice_angstrom": [[12.271, 0.0, 0.0], [-6.135, 10.627, 0.0], [0.0, 0.0, 24.838]], "sites_fractional": [["Mo", 0.1356, 0.6687, 0.0683], ["Te", 0.8013, 0.3386, 0.9972], ["Te", 0.8026, 0.3371, 0.1394], ["Mo", 0.3005, 0.0012, 0.0666], ["Te", 0.9689, 0.6686, 0.9959], ["Te", 0.9698, 0.6704, 0.141], ["Mo", 0.1358, 0.1684, 0.0672], ["Te", 0.8017, 0.8358, 0.9953], ["Te", 0.802, 0.835, 0.1401], ["Mo", 0.3009, 0.5016, 0.0677], ["Te", 0.9671, 0.1701, 0.9976], ["Te", 0.9693, 0.1687, 0.14], ["Mo", 0.4691, 0.8361, 0.0674], ["Te", 0.1342, 0.502, 0.9955], ["Te", 0.1364, 0.5025, 0.1411], ["Mo", 0.4674, 0.3363, 0.0664], ["Te", 0.1346, 0.0014, 0.9946], ["Te", 0.1357, 0.0022, 0.1396], ["Mo", 0.6349, 0.6687, 0.0678], ["Te", 0.3003, 0.3356, 0.9939], ["Te", 0.3015, 0.3351, 0.1393], ["Mo", 0.801, 0.0017, 0.0683], ["Te", 0.4676, 0.6676, 0.9955], ["Te", 0.4683, 0.6691, 0.1395], ["Mo", 0.6344, 0.1693, 0.0677], ["Te", 0.3012, 0.8337, 0.9951], ["Te", 0.3029, 0.8368, 0.1396], ["Mo", 0.8016, 0.5046, 0.0687], ["Te", 0.4681, 0.1687, 0.9943], ["Te", 0.4641, 0.1685, 0.1379], ["Mo", 0.9691, 0.8361, 0.0679], ["Te", 0.6361, 0.5032, 0.9951], ["Te", 0.6326, 0.5009, 0.1401], ["Mo", 0.9694, 0.3379, 0.0686], ["Te", 0.636, 0.0032, 0.9948], ["Te", 0.6347, 0.002, 0.1399], ["Hf", 0.7985, 0.0868, 0.7557], ["N", 0.1566, 0.7694, 0.7278], ["N", 0.0301, 0.0851, 0.8831], ["O", 0.8977, 0.5067, 0.7287], ["Hf", 0.8534, 0.9242, 0.5162], ["Hf", 0.3009, 0.9859, 0.3575], ["O", 0.9057, 0.9136, 0.3554], ["O", 0.5119, 0.0446, 0.6375], ["N", 0.4505, 0.4126, 0.376], ["O", 0.389, 0.173, 0.319], ["O", 0.7022, 0.6528, 0.3631], ["Hf", 0.6321, 0.3992, 0.6204], ["N", 0.9092, 0.9391, 0.5994], ["N", 0.3728, 0.3245, 0.5021], ["Hf", 0.3029, 0.2717, 0.3404], ["Hf", 0.0584, 0.7047, 0.4406], ["O", 0.1878, 0.204, 0.4008], ["O", 0.3962, 0.9868, 0.755], ["Al", 0.4296, 0.4438, 0.446], ["Hf", 0.84, 0.7566, 0.6225], ["N", 0.6687, 0.3313, 0.3463], ["Al", 0.3218, 0.8208, 0.7461], ["Hf", 0.8806, 0.0868, 0.357], ["O", 0.6182, 0.5231, 0.2844], ["O", 0.6983, 0.5349, 0.7596], ["O", 0.9737, 0.5351, 0.4922], ["Hf", 0.7859, 0.3422, 0.5237], ["O", 0.6106, 0.2712, 0.4764], ["Al", 0.7689, 0.5738, 0.8305], ["O", 0.7621, 0.4292, 0.8369], ["N", 0.4393, 0.7631, 0.4649], ["Al", 0.5378, 0.5608, 0.3414], ["Hf", 0.3724, 0.6133, 0.769], ["Hf", 0.4039, 0.9166, 0.463], ["Hf", 0.7246, 0.3606, 0.7636], ["N", 0.7456, 0.7319, 0.5465], ["O", 0.655, 0.3131, 0.6816], ["O", 0.3965, 0.1527, 0.6765], ["O", 0.2042, 0.6551, 0.5501], ["O", 0.5421, 0.2252, 0.774], ["Hf", 0.7941, 0.291, 0.2846], ["O", 0.2005, 0.8293, 0.4904], ["Hf", 0.018, 0.4278, 0.43], ["O", 0.2614, 0.8769, 0.6211], ["Hf", 0.5524, 0.1134, 0.7119], ["Al", 0.1025, 0.834, 0.6627], ["Hf", 0.0531, 0.3575, 0.6126], ["Al", 0.0405, 0.0287, 0.7131], ["O", 0.9117, 0.1033, 0.4338], ["N", 0.3943, 0.4372, 0.7417], ["N", 0.5683, 0.7051, 0.7573], ["N", 0.9595, 0.2202, 0.7928], ["O", 0.9547, 0.5586, 0.3812], ["O", 0.9064, 0.3047, 0.8981], ["O", 0.5804, 0.793, 0.8718], ["N", 0.5963, 0.9644, 0.7403], ["O", 0.241, 0.2568, 0.6191], ["N", 0.098, 0.3718, 0.4863], ["Al", 0.0137, 0.5969, 0.3127], ["Al", 0.0233, 0.8719, 0.3384], ["Hf", 0.5715, 0.8266, 0.6841], ["Hf", 0.9112, 0.1576, 0.8673], ["N", 0.9472, 0.7839, 0.6978], ["Hf", 0.3331, 0.2724, 0.6897], ["O", 0.1786, 0.5199, 0.7747], ["O", 0.2055, 0.3185, 0.8285], ["Hf", 0.2566, 0.5477, 0.5055], ["O", 0.986, 0.1763, 0.6053], ["Hf", 0.3054, 0.739, 0.6218], ["O", 0.165, 0.997, 0.3144], ["Hf", 0.3714, 0.4099, 0.5743], ["O", 0.696, 0.9178, 0.3539], ["O", 0.4902, 0.0376, 0.3272], ["Al", 0.7494, 0.8121, 0.3796], ["Hf", 0.5992, 0.0072, 0.5734], ["N", 0.0561, 0.3806, 0.6904], ["Hf", 0.4159, 0.1766, 0.5049], ["O", 0.6653, 0.7347, 0.6594], ["Hf", 0.7465, 0.6057, 0.4991], ["Al", 0.8521, 0.6253, 0.7234], ["N", 0.3638, 0.7207, 0.6981], ["O", 0.0198, 0.1591, 0.3006], ["O", 0.5802, 0.5719, 0.4683], ["Al", 0.3684, 0.389, 0.8168], ["O", 0.1162, 0.8429, 0.3871], ["O", 0.6888, 0.9251, 0.5302], ["O", 0.4271, 0.5477, 0.8387], ["Hf", 0.1563, 0.1192, 0.8231], ["O", 0.7352, 0.8191, 0.4493], ["N", 0.7564, 0.1552, 0.345], ["Al", 0.862, 0.0378, 0.6343], ["O", 0.476, 0.662, 0.3457], ["O", 0.5057, 0.2412, 0.5783], ["Al", 0.5367, 0.1963, 0.3039], ["Hf", 0.5774, 0.7349, 0.5023], ["O", 0.8331, 0.3095, 0.4482], ["Hf", 0.0867, 0.2028, 0.4613], ["O", 0.9047, 0.708, 0.4589], ["Hf", 0.0141, 0.5966, 0.57], ["O", 0.1252, 0.9979, 0.6611], ["Hf", 0.1212, 0.325, 0.7576], ["O", 0.917, 0.6808, 0.8038], ["O", 0.112, 0.6021, 0.6394], ["Hf", 0.5818, 0.5693, 0.7065], ["N", 0.4535, 0.0103, 0.5318], ["O", 0.7449, 0.5725, 0.6625], ["O", 0.3767, 0.7692, 0.8035], ["O", 0.5766, 0.0303, 0.4226], ["O", 0.2564, 0.368, 0.2903], ["O", 0.9005, 0.0376, 0.7029], ["N", 0.6312, 0.218, 0.245], ["O", 0.4304, 0.5857, 0.5404], ["Al", 0.5853, 0.6717, 0.8329], ["O", 0.3345, 0.5179, 0.4366], ["N", 0.0255, 0.7681, 0.5889], ["N", 0.9535, 0.7131, 0.3042], ["O", 0.8668, 0.4824, 0.2819], ["O", 0.3636, 0.0628, 0.431], ["O", 0.7269, 0.1828, 0.5587], ["O", 0.1755, 0.6041, 0.4332], ["O", 0.7443, 0.214, 0.7425], ["O", 0.014, 0.9653, 0.778], ["N", 0.0437, 0.0578, 0.5104], ["O", 0.9503, 0.314, 0.2508], ["O", 0.6908, 0.6374, 0.861], ["Al", 0.3969, 0.0836, 0.6106], ["O", 0.4961, 0.0255, 0.8618], ["Hf", 0.7648, 0.5287, 0.3326], ["O", 0.3336, 0.8341, 0.3809], ["Al", 0.6078, 0.0006, 0.3547], ["Hf", 0.5561, 0.9255, 0.8236], ["Hf", 0.4, 0.0905, 0.8233], ["Hf", 0.0775, 0.5502, 0.7173], ["Hf", 0.356, 0.6778, 0.3941], ["N", 0.4904, 0.4394, 0.639], ["Al", 0.1877, 0.8864, 0.5548], ["Hf", 0.068, 0.8361, 0.7817], ["N", 0.1698, 0.1873, 0.7354], ["N", 0.2627, 0.0584, 0.5609], ["O", 0.0213, 0.3234, 0.3678], ["O", 0.7047, 0.9935, 0.641], ["Hf", 0.1011, 0.3791, 0.2957], ["O", 0.1314, 0.5561, 0.3069], ["N", 0.7585, 0.4848, 0.5545], ["N", 0.3717, 0.2469, 0.8433], ["O", 0.2283, 0.4539, 0.5821], ["Hf", 0.1092, 0.0803, 0.5873], ["N", 0.7484, 0.0254, 0.8335], ["O", 0.4865, 0.8117, 0.604], ["O", 0.9296, 0.4059, 0.5837], ["Hf", 0.6715, 0.222, 0.4095], ["N", 0.2096, 0.9779, 0.8276], ["H", 0.9344, 0.719, 0.2644], ["H", 0.6002, 0.1524, 0.2156], ["H", 0.0428, 0.112, 0.2768], ["H", 0.5833, 0.4747, 0.252], ["H", 0.3665, 0.2529, 0.8845], ["H", 0.872, 0.3503, 0.8798], ["H", 0.9855, 0.9939, 0.8959], ["H", 0.6604, 0.8449, 0.8893]]}, "structure_after_r2scan": {"lattice_angstrom": [[12.271, 0.0, 0.0], [-6.135, 10.627, 0.0], [0.0, 0.0, 24.838]], "sites_fractional": [["Mo", 0.1069, 0.6533, 0.0654], ["Te", 0.7691, 0.3209, 0.9931], ["Te", 0.7756, 0.3246, 0.1368], ["Mo", 0.2671, 0.9822, 0.0657], ["Te", 0.9372, 0.6536, 0.9936], ["Te", 0.9377, 0.6539, 0.1369], ["Mo", 0.1067, 0.1515, 0.065], ["Te", 0.7701, 0.8198, 0.993], ["Te", 0.7699, 0.8185, 0.1388], ["Mo", 0.2679, 0.4839, 0.0653], ["Te", 0.9352, 0.1526, 0.9964], ["Te", 0.9378, 0.1536, 0.1365], ["Mo", 0.4363, 0.8211, 0.0658], ["Te", 0.1049, 0.4877, 0.9916], ["Te", 0.1052, 0.4874, 0.1386], ["Mo", 0.4358, 0.3218, 0.0652], ["Te", 0.1048, 0.9849, 0.9925], ["Te", 0.1035, 0.986, 0.1388], ["Mo", 0.6047, 0.6524, 0.0655], ["Te", 0.2693, 0.319, 0.9918], ["Te", 0.2691, 0.3187, 0.1382], ["Mo", 0.7663, 0.9825, 0.0664], ["Te", 0.4361, 0.6525, 0.9937], ["Te", 0.4362, 0.6519, 0.1373], ["Mo", 0.6063, 0.1537, 0.0664], ["Te", 0.2708, 0.8192, 0.9921], ["Te", 0.2699, 0.8188, 0.1388], ["Mo", 0.7674, 0.4861, 0.0654], ["Te", 0.4371, 0.1522, 0.9943], ["Te", 0.4344, 0.1526, 0.1364], ["Mo", 0.9375, 0.8225, 0.0657], ["Te", 0.6023, 0.4861, 0.992], ["Te", 0.602, 0.4853, 0.1381], ["Mo", 0.9394, 0.3253, 0.065], ["Te", 0.6035, 0.9868, 0.9933], ["Te", 0.6029, 0.9851, 0.139], ["Hf", 0.8087, 0.0953, 0.755], ["N", 0.1655, 0.7749, 0.7271], ["N", 0.0407, 0.0989, 0.8833], ["O", 0.909, 0.5125, 0.7268], ["Hf", 0.8623, 0.935, 0.5122], ["Hf", 0.3086, 0.9864, 0.3589], ["O", 0.9074, 0.9084, 0.3576], ["O", 0.5203, 0.0453, 0.6383], ["N", 0.4546, 0.4067, 0.3778], ["O", 0.3959, 0.1701, 0.3194], ["O", 0.7089, 0.6469, 0.3662], ["Hf", 0.6346, 0.3995, 0.6178], ["N", 0.917, 0.9475, 0.5968], ["N", 0.3789, 0.3288, 0.5037], ["Hf", 0.3059, 0.2634, 0.3426], ["Hf", 0.0626, 0.7082, 0.4412], ["O", 0.1918, 0.2063, 0.4035], ["O", 0.4097, 0.9943, 0.7565], ["Al", 0.4317, 0.4447, 0.4466], ["Hf", 0.8433, 0.7655, 0.6214], ["N", 0.675, 0.329, 0.3463], ["Al", 0.3305, 0.8299, 0.7465], ["Hf", 0.881, 0.0811, 0.3603], ["O", 0.6245, 0.5215, 0.2859], ["O", 0.7171, 0.5466, 0.758], ["O", 0.9798, 0.5406, 0.4927], ["Hf", 0.7964, 0.3544, 0.5224], ["O", 0.6109, 0.2679, 0.4759], ["Al", 0.7858, 0.5832, 0.8302], ["O", 0.773, 0.4353, 0.8358], ["N", 0.44, 0.7583, 0.466], ["Al", 0.5438, 0.5553, 0.3431], ["Hf", 0.3818, 0.6264, 0.7716], ["Hf", 0.4084, 0.9148, 0.4648], ["Hf", 0.7334, 0.3667, 0.7628], ["N", 0.7532, 0.7388, 0.546], ["O", 0.6607, 0.3203, 0.6811], ["O", 0.4031, 0.1522, 0.6762], ["O", 0.2194, 0.6675, 0.5497], ["O", 0.5507, 0.2335, 0.7734], ["Hf", 0.7967, 0.2882, 0.2848], ["O", 0.2038, 0.8325, 0.4901], ["Hf", 0.0234, 0.4327, 0.4285], ["O", 0.2727, 0.8876, 0.6218], ["Hf", 0.5613, 0.1204, 0.7116], ["Al", 0.1093, 0.84, 0.6631], ["Hf", 0.0558, 0.3652, 0.6125], ["Al", 0.0493, 0.0358, 0.7138], ["O", 0.9052, 0.0859, 0.4389], ["N", 0.4144, 0.4379, 0.7422], ["N", 0.5774, 0.7106, 0.7554], ["N", 0.97, 0.2269, 0.7919], ["O", 0.9498, 0.5588, 0.3825], ["O", 0.9133, 0.3197, 0.8958], ["O", 0.5942, 0.8028, 0.8687], ["N", 0.6087, 0.9712, 0.7415], ["O", 0.249, 0.2617, 0.6199], ["N", 0.0938, 0.3768, 0.4884], ["Al", 0.0185, 0.5955, 0.3149], ["Al", 0.0299, 0.8741, 0.3395], ["Hf", 0.5833, 0.8335, 0.6853], ["Hf", 0.9215, 0.1723, 0.8673], ["N", 0.9539, 0.7865, 0.6985], ["Hf", 0.3436, 0.275, 0.6898], ["O", 0.1909, 0.5269, 0.7731], ["O", 0.2182, 0.3289, 0.8269], ["Hf", 0.2613, 0.5513, 0.5058], ["O", 0.9924, 0.1857, 0.6062], ["Hf", 0.3218, 0.7525, 0.6214], ["O", 0.1693, 0.0142, 0.3228], ["Hf", 0.3764, 0.4145, 0.5752], ["O", 0.6982, 0.9142, 0.3553], ["O", 0.4972, 0.0373, 0.3295], ["Al", 0.7505, 0.8069, 0.3806], ["Hf", 0.612, 0.0165, 0.5735], ["N", 0.0641, 0.3884, 0.6905], ["Hf", 0.4195, 0.1819, 0.5056], ["O", 0.6766, 0.7404, 0.6588], ["Hf", 0.7494, 0.6142, 0.4961], ["Al", 0.8583, 0.6237, 0.7156], ["N", 0.3776, 0.7339, 0.6984], ["O", 0.016, 0.1471, 0.3016], ["O", 0.5789, 0.577, 0.4691], ["Al", 0.3814, 0.3971, 0.817], ["O", 0.1262, 0.8386, 0.3839], ["O", 0.6982, 0.9349, 0.5287], ["O", 0.4376, 0.5574, 0.8377], ["Hf", 0.1645, 0.1271, 0.8229], ["O", 0.7366, 0.8155, 0.4501], ["N", 0.7608, 0.1524, 0.346], ["Al", 0.8711, 0.0449, 0.6338], ["O", 0.4837, 0.6578, 0.3483], ["O", 0.5089, 0.2375, 0.5786], ["Al", 0.5423, 0.1932, 0.3043], ["Hf", 0.5819, 0.7413, 0.5063], ["O", 0.8373, 0.3188, 0.446], ["Hf", 0.0844, 0.2087, 0.4606], ["O", 0.9149, 0.72, 0.4597], ["Hf", 0.0324, 0.6076, 0.57], ["O", 0.1303, 0.0019, 0.6613], ["Hf", 0.1307, 0.3313, 0.7566], ["O", 0.9397, 0.6913, 0.8135], ["O", 0.1293, 0.6092, 0.6388], ["Hf", 0.5918, 0.5721, 0.7067], ["N", 0.4549, 0.003, 0.5345], ["O", 0.753, 0.5745, 0.658], ["O", 0.3853, 0.7777, 0.8045], ["O", 0.5824, 0.0276, 0.425], ["O", 0.2561, 0.3573, 0.293], ["O", 0.9096, 0.0434, 0.7021], ["N", 0.6343, 0.2136, 0.2448], ["O", 0.4334, 0.5887, 0.5416], ["Al", 0.5976, 0.6792, 0.8311], ["O", 0.3309, 0.5121, 0.4364], ["N", 0.037, 0.7731, 0.5898], ["N", 0.967, 0.7173, 0.3033], ["O", 0.8732, 0.4814, 0.2827], ["O", 0.3681, 0.0613, 0.4316], ["O", 0.7349, 0.1928, 0.5573], ["O", 0.1794, 0.6082, 0.4337], ["O", 0.754, 0.2213, 0.7403], ["O", 0.0213, 0.9721, 0.7785], ["N", 0.0547, 0.0719, 0.5111], ["O", 0.9544, 0.3083, 0.2551], ["O", 0.7006, 0.6418, 0.8589], ["Al", 0.4004, 0.0777, 0.6107], ["O", 0.5046, 0.0347, 0.8635], ["Hf", 0.7711, 0.5243, 0.3345], ["O", 0.3445, 0.8341, 0.3806], ["Al", 0.6113, 0.9976, 0.3569], ["Hf", 0.5672, 0.938, 0.8246], ["Hf", 0.4104, 0.1001, 0.8244], ["Hf", 0.0896, 0.5598, 0.7169], ["Hf", 0.36, 0.6753, 0.3943], ["N", 0.498, 0.4443, 0.6382], ["Al", 0.1945, 0.8909, 0.5546], ["Hf", 0.0741, 0.8411, 0.782], ["N", 0.1795, 0.1942, 0.7346], ["N", 0.268, 0.062, 0.5605], ["O", 0.0225, 0.3033, 0.376], ["O", 0.7146, 0.0017, 0.6409], ["Hf", 0.0992, 0.3618, 0.3019], ["O", 0.1256, 0.5378, 0.3182], ["N", 0.7499, 0.4843, 0.549], ["N", 0.3826, 0.2555, 0.8449], ["O", 0.2303, 0.4553, 0.5817], ["Hf", 0.1181, 0.0883, 0.5875], ["N", 0.7586, 0.0408, 0.8342], ["O", 0.5002, 0.8144, 0.6022], ["O", 0.9328, 0.4187, 0.5859], ["Hf", 0.673, 0.2195, 0.4107], ["N", 0.2201, 0.9886, 0.8253], ["H", 0.9444, 0.7184, 0.2637], ["H", 0.5967, 0.1511, 0.2142], ["H", 0.0622, 0.1045, 0.293], ["H", 0.5907, 0.4767, 0.2525], ["H", 0.3736, 0.2602, 0.8859], ["H", 0.8764, 0.3649, 0.8789], ["H", 0.9953, 0.0082, 0.8968], ["H", 0.6727, 0.8531, 0.8878]]}, "definitions": "The barrier for holes is the channel's valence edge less the insulator's, and that for electrons is the insulator's conduction edge less the channel's. By our own rule, the glass's valence edge passes over one filled level for every 20 anions, which in oxides usually puts it 0.2 to 0.7 eV under the highest, and with nitrogen can put it further. Its conduction edge passes over up to as many empty levels that are spread over fewer than ten atoms.", "run_times": ["r²SCAN and HSE06 on the channel in our DFT code, 2 runs (3 to 12 atoms): 17 to 235 s each on 16 vCPUs (AMD EPYC, Intel Xeon).", "melt, quench and vibrations of the glass with PET-MAD, 6 runs (107 atoms): 2,194 to 2,642 s each on 4 vCPUs (AMD EPYC).", "r²SCAN relaxation of the glass in our DFT code, 6 runs (107 atoms): 105 to 337 s each on 16 vCPUs (AMD EPYC, Intel Xeon).", "levels of the glass in our DFT code, once with HSE06 and twice with dielectric-dependent PBE0, 6 runs (107 atoms): 525 to 742 s each on 16 vCPUs (AMD EPYC, Intel Xeon).", "melt and quench of the film with PET-MAD, 16 runs (160 atoms): 1,606 to 3,348 s each on 4 vCPUs (AMD EPYC, Intel Xeon).", "relaxation of the sheet on the film with PET-MAD and D3, 16 runs (196 atoms): 418 to 802 s each on 4 vCPUs (AMD EPYC, Intel Xeon).", "r²SCAN+rVV10 relaxation of the stack in our DFT code, 16 runs (196 atoms): 125 to 817 s each on 16 vCPUs (AMD EPYC, Intel Xeon)."]}